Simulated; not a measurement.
{"formula": "Ti3Nb", "space_group": "I4/mmm", "property": "magnetic ground state among collinear orders", "method": {"name": "r²SCAN", "program": "dft", "known_error": "On metals with no moment on V to Ni or in an f shell in our tests, it told rightly whether a magnet has a net moment or is an antiferromagnet in 4 of 7, gave moments to 7 of 18 that have no magnetic order, and made weak magnets' moments several times too large. Its competing phases and elements may have used any of our builds. Put on one zero, their energies agreed within 0.13 meV per atom in nine of ten, but about one magnetic run in fifty ended in another state."}, "notes": ["The moments are spins alone, and a site's is that within a sphere whose radius is about 0.4 of its atom's shortest bond.", "A label such as Ti1 counts that element's sites, in the structure's order.", "The polarisation is averaged over about 0.1 eV.", "r²SCAN can give a metal moments that are too large, or that the real one lacks, and can choose the wrong order."], "caution": "Some of these results are doubtful; see the notes after them.", "structure": {"cell": {"a": 3.892, "c": 9.28}, "sites": [["Ti", "2a", 0, 0, 0], ["Ti", "4d", 0, 0.5, 0.25], ["Nb", "2b", 0, 0, 0.5]], "relaxed_in": "r²SCAN", "starting_structure": "a calculated one from the Open Quantum Materials Database"}, "values": {"magnetic_order": "ferromagnetic", "kind_of_order_is_decided_in_this_method": true, "net_moment_μB_per_formula_unit": 0.98, "magnetisation_T": 0.16, "site_moments_μB": {"Ti1": -0.25, "Ti2": 0.64, "Nb": -0.29}, "spin_polarisation_at_fermi_level_percent": 32, "list_of_orders": [{"order": "parallel spins", "energy_meV_per_magnetic_atom": 0}, {"order": "spins opposed in none of the Ti2–Ti2 pairs at 2.75 Å and all at 4.64 Å (0.4 μB on only 2/3 of the Ti and no moment on Nb)", "energy_meV_per_magnetic_atom": 22}, {"order": "spins opposed in 1/4 of the Ti2–Ti2 pairs at 2.75 Å and half at 4.64 Å (0.4 μB on only 2/3 of the Ti and 0.1 μB on Nb)", "energy_meV_per_magnetic_atom": 27}]}, "ground_state": {"method": "r²SCAN", "program": "dft", "energy_above_hull_meV_per_atom": 92}, "notes_on_the_results": {"notes": ["By their coarse meshes of k-points, the list's energies can be several meV off.", "Another structure of this formula, one from the Materials Project in space group Amm2, lies 23 meV per atom below the crystal.", "The opposed moments on Ti and Nb are too small to count in the order's name, and over 0.5 μB they would make it ferrimagnetic.", "This is the lowest state found from 16 collinear starts. The list's distances and energies, per magnetic atom, are from rougher runs with fewer k-points, on the structure relaxed from parallel spins. With the two compared states relaxed and with the full k-points, the best other state lies 14.4 meV per magnetic atom higher. The list leaves out further states, from +29 up. The atoms that count as magnetic here are 2/3 of the Ti.", "The best other state, which lay at +22 meV per magnetic atom in the rougher runs, has relaxed into a structure that differs from the ground state's by a strain of up to 3.1%. A start with parallel spins that is relaxed from there reaches no clearly lower form."]}}